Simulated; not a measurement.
{"formula": "KCl", "space_group": "Fm-3m", "property": "effective masses", "method": {"name": "r²SCAN+rVV10 without spin–orbit coupling or phonons, as the bare bands' conductivity masses, averaged over each edge's carriers at 300 K", "program": "The DFT code and BoltzTraP2 26.3.1", "known_error": "We have no test on bands as narrow as its holes', whose masses depend strongly on the functional, and whose real carriers often hop as small polarons, while in our tests the electrons' masses of 12 semiconductors were 8% off HSE06's."}, "notes": ["The distance to the next band is the least at one k-point, among the states within 0.1 eV of the edge.", "Spin–orbit coupling splits a degenerate valence top, and in our tests on nine cubic crystals made the holes' density-of-states mass 1.8 times lighter.", "The remaining notes are on the crystal's structure and ground state.", "The gap of a halide in r²SCAN+rVV10 is typically 25 to 35% too narrow, by our tests."], "caution": "The crystal's structure or ground state is in some doubt; see the notes after the results.", "values": {"electron_mass_mₑ": 0.45, "electron_density_of_states_mass_mₑ": 0.45, "effective_density_of_conduction_states_at_300_K_per_cm3": 7.5e+18, "conduction_bottom_at": "Γ", "distance_to_the_next_conduction_band_eV": 2.96, "hole_mass_mₑ": 3.5, "hole_density_of_states_mass_mₑ": 6.9, "effective_density_of_valence_states_at_300_K_per_cm3": 4.6e+20, "valence_top_at": "Γ", "distance_to_the_next_valence_band_eV": 0.0}, "measured": ["Measured: electron mass 0.9 m_e (polaron mass, approximate, cyclotron resonance)."], "structure": {"cell": {"a": 6.235}, "sites": [["K", "4a", 0, 0, 0], ["Cl", "4b", 0.5, 0.5, 0.5]], "relaxed_in": "r²SCAN+rVV10", "starting_structure": "a measured one from the Crystallography Open Database"}, "ground_state": {"method": "r²SCAN+rVV10", "program": "dft", "energy_above_hull_meV_per_atom": 0, "magnetic_order": "none"}, "notes_on_the_results": {"notes": ["Three bands meet at the valence top.", "The remaining notes are on the crystal's structure and ground state.", "Learned potentials relaxed some other structures of this formula and put them higher, and DFT didn't calculate them, so one may still be lower."]}, "run_times": {"this_property": ["r²SCAN+rVV10 single point with band energies, 6 runs (2 atoms, 5×5×5 k-mesh): from 4 s (bands at 2 k-points) to 6 s (bands at 320 k-points) on 4 vCPUs (AMD EPYC), summing to 31 s.", "BoltzTraP2, band interpolation and Boltzmann transport (2 atoms, 4 bands, 146 irreducible k-points): 25 s on 4 vCPUs (AMD EPYC).", "Together these used 3.7 vCPU-minutes."]}}